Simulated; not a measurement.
{"formula": "KAg2TaSe4", "space_group": "Ama2", "property": "electronic permittivity and Born charges", "method": {"name": "HSE06 perturbation theory, with the ions held, on the structure from r²SCAN+rVV10", "program": "dft", "known_error": "In our tests of HSE06 on 19 crystals without moments, the electronic permittivity was typically 2% from the measured one, and at worst 35% too low."}, "notes": ["The indices and the reflectance, at normal incidence, hold well below the gap and above the vibrations, and the polarisability is by Clausius and Mossotti's relation. A single permittivity is a mean over directions, and the single index and the reflectance follow from the mean electronic permittivity. The principal indices are listed lowest first, and the birefringence is their spread.", "Tensors have x along a and y in the plane of a and b, and a Born tensor is that of the atom at its site's listed position, with a row for each direction of the field. An element's sites are numbered in the structure's order.", "The structure's stability wasn't tested in HSE06.", "The values leave out spin–orbit coupling.", "The remaining notes are on the crystal's structure and ground state.", "r²SCAN+rVV10 puts Cu's and Ag's filled d levels too high, so such a compound's gap is typically 0.6 to 1.1 eV too narrow, and can close."], "caution": "The crystal's structure or ground state is in some doubt; see the notes after the results.", "structure": {"cell": {"a": 7.849, "b": 19.693, "c": 6.033}, "sites": [["K", "4b", 0.25, 0.1855, 0], ["Ag", "4a", 0, 0, 0.2824], ["Ag", "4b", 0.25, 0.3803, 0.2242], ["Ta", "4b", 0.25, 0.3839, 0.7231], ["Se", "4b", 0.25, 0.2808, 0.51], ["Se", "4b", 0.25, 0.4861, 0.4876], ["Se", "8c", -0.008, 0.3785, 0.949]], "relaxed_in": "r²SCAN+rVV10", "starting_structure": "a calculated one from the Materials Project"}, "values": {"electronic_permittivity": 4.79, "refractive_index": 2.19, "principal_refractive_indices": [2.135, 2.185, 2.244], "birefringence": 0.109, "reflectance_below_the_gap": 0.139, "electronic_polarisability_Å3_per_formula_unit": 31.1, "electronic_permittivity_tensor": [[4.56, 0, 0], [0, 4.77, 0], [0, 0, 5.04]], "born_charges_e": [{"site": "K", "mean": 1.49, "tensor": [[1.51, 0, 0], [0, 1.59, -0.08], [0, -0.07, 1.36]]}, {"site": "Ag1", "mean": 0.51, "tensor": [[0.46, -0.03, 0], [-0.06, 0.47, 0], [0, 0, 0.6]]}, {"site": "Ag2", "mean": 0.45, "tensor": [[0.44, 0, 0], [0, 0.44, -0.02], [0, 0, 0.47]]}, {"site": "Ta", "mean": 2.05, "tensor": [[1.7, 0, 0], [0, 1.79, 0.39], [0, 0.73, 2.68]]}, {"site": "Se1", "mean": -1.31, "tensor": [[-0.36, 0, 0], [0, -2.05, -0.64], [0, -1.25, -1.53]]}, {"site": "Se2", "mean": -0.99, "tensor": [[-0.44, 0, 0], [0, -1.47, 0.59], [0, 0.51, -1.04]]}, {"site": "Se3", "mean": -1.1, "tensor": [[-1.65, -0.03, 0.48], [0.12, -0.38, 0.03], [0.84, 0.19, -1.26]]}]}, "ground_state": {"method": "r²SCAN+rVV10", "program": "dft", "energy_above_hull_meV_per_atom": 18, "magnetic_order": "none"}, "notes_on_the_results": {"notes": ["The remaining notes are on the crystal's structure and ground state.", "In a separate calculation of its elastic constants at 0 K, a strain lowered the structure's energy, so it came out mechanically unstable. These values are for it undistorted."]}, "run_times": {"this_property": ["HSE06 single point (16 atoms, 15 k-points): 1.7 min on 16 vCPUs (Intel Xeon).", "HSE06 DFPT permittivity and Born charges with their ground state (16 atoms, 15 k-points, further k-points of its own for the field's response): 3.3 min on 32 vCPUs (Intel Xeon).", "Together these used 2.2 vCPU-hours."]}}